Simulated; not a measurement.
{"formula": "MnGa2I8", "space_group": "C2/m", "property": "refractive index and optical absorption", "method": {"name": "r²SCAN+U+rVV10 by independent particles, moved to HSE06's gap, without excitons, local fields, phonons or spin–orbit coupling", "program": "dft", "known_error": "We have no test on magnets, and in our tests on 54 other crystals with direct gaps over 1.2 eV, it missed the refractive index measured below the gap by 3% on average."}, "notes": ["In a magnet one shift for all transitions is crude, and those within an ion's own shell, which colour many such crystals, are missing. Local fields would lower the index and the absorption most for light polarised perpendicular to its chains. If p, d or f levels of I form a band edge, spin–orbit coupling mixes them, which can brighten a weak or forbidden transition, though not one that parity forbids, and can shrink the spread between polarisations.", "The onsets share the error of HSE06's gap. We have no test on such magnets, and in our tests on 44 magnetic insulators of 3d metals HSE06 missed the measured gap by 0.7 eV on average.", "The remaining notes are on the crystal's structure and ground state.", "In our tests on five chlorides and bromides, the gap in r²SCAN with a U was up to 1.5 eV too narrow.", "With spin–orbit coupling a gap in r²SCAN+U+rVV10 is usually too narrow, so it needn't be nearer the real one than the gap without.", "r²SCAN+U+rVV10 can choose the wrong magnetic order, or give one to a crystal that really has none."], "caution": "Some of these results are doubtful; see the notes after them.", "structure": {"cell": {"a": 14.49, "b": 8.666, "c": 6.838, "beta": 91.9}, "sites": [["Mn", "2a", 0, 0, 0], ["Ga", "4i", 0.1745, 0, 0.6169], ["I", "4i", 0.1751, 0, 0.2418], ["I", "4i", 0.3402, 0, 0.7383], ["I", "8j", 0.083, 0.2311, 0.7559]], "relaxed_in": "r²SCAN+U+rVV10 (U = 1.7 eV on Mn)", "starting_structure": "a calculated one from the Alexandria database"}, "values": {"refractive_index_at_long_wavelengths": 2.12, "electronic_permittivity": 4.5, "refractive_index_at_589_nm": 2.22, "refractive_index_at_589_nm_by_polarisation": {"along b": 2.15, "at 18° from a": 2.24, "at 16° from c": 2.28}, "birefringence_at_long_wavelengths": 0.104, "birefringence_at_589_nm": 0.128, "abbe_number": 13, "onset_of_direct_absorption_at_1_per_μm_eV": 2.92, "onset_above_band_gap_eV": 0.18, "onset_of_direct_absorption_at_10_per_μm_eV": 3.82, "direct_absorption_at_589_nm_per_μm": 0, "efficiency_of_an_ideal_solar_cell_0.5_μm_thick_by_direct_absorption_percent": 5.3}, "ground_state": {"method": "r²SCAN+U+rVV10", "program": "dft", "energy_above_hull_meV_per_atom": 6, "magnetic_order": "antiferromagnetic"}, "notes_on_the_results": {"notes": ["Every transition is moved up by 0.63 eV, which makes the least direct gap 2.80 eV, as in HSE06. The band gap in HSE06 is 2.74 eV, and without phonons nothing is absorbed between the two.", "The transition across r²SCAN+U+rVV10's least direct gap is forbidden or nearly so: its Kane energy 2|p|²/m is under 0.01 eV. The first transition at that point whose mean Kane energy is 1 eV or more lies 1.38 eV higher.", "Some polarisation reaches 1 per μm at 2.85 eV, and at 3.02 eV all of them do, a spread of 0.17 eV. The first polarisation lies along b and the last at 31° from a, 90° apart.", "Up to 10 eV, the mean ε₂, smoothed by 0.1 eV, has peaks of 6.1 at 6.3 eV and 7.0 at 7.9 eV.", "Sunlight (AM1.5G) offers 3.6 mA/cm² above the band gap of 2.74 eV, of which a film 500 nm thick on a mirror, with no reflection at its front, absorbs 2.4 by direct transitions. With only the radiative loss of a perfect absorber with that gap, a film's efficiency would be 5.3%.", "Spin–orbit coupling, which is left out, narrows the band gap by an estimated 0.27 eV, and may move the onsets by as much. The Abbe number would be lower, with the edge so near to blue light.", "The remaining notes are on the crystal's structure and ground state.", "The crystal's relaxation moved far from the starting structure.", "The ground state's band edges weren't searched for again with spin–orbit coupling, so its gap with that may be too wide."]}, "run_times": {"this_property": ["HSE06 single point with band energies (22 atoms, 12 k-points, bands at 5 k-points, spin-polarised): 83 s on 32 vCPUs (Intel Xeon).", "r²SCAN+U+rVV10 single point with independent-particle optics (22 atoms, 45 k-points, 330 bands, k·p interpolation between the k-points, spin-polarised): 4.9 min on 16 vCPUs (Intel Xeon).", "r²SCAN+U+rVV10 single point with independent-particle optics (22 atoms, 45 k-points, 1 k-point for the optics, 57 empty bands, spin-polarised): 1.8 min on 16 vCPUs (Intel Xeon).", "Together these used 2.5 vCPU-hours."]}}